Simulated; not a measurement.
{"formula": "NaS2", "space_group": "I-42d", "property": "relaxed structure and formation energy", "method": {"name": "r²SCAN", "program": "dft", "known_error": "On compounds other than oxides and halides in our tests, it missed measured formation enthalpies by 0.06 eV per atom and volumes by 1.6% on average. Its competing phases and elements may have used any of our builds. Put on one zero, their energies agreed within 0.13 meV per atom in nine of ten, but about one magnetic run in fifty ended in another state."}, "notes": ["A learned potential took the relaxation's first steps, and DFT finished it. No distortion of lower symmetry was looked for, except any that an order of spins or orbitals brings, so the crystal may be unstable against one.", "The hull is built from a list of measured and predicted phases of these elements, in the same method. Most of those were relaxed by a learned potential and then loosely by DFT, which in a few left the potential's cell as it was.", "A label such as Na1 counts that element's sites, in the structure's order.", "The formation energy is relative to bcc Na and orthorhombic S₈.", "Our list of phases has no other structure of this formula, so none was compared.", "The gap in r²SCAN is typically 20 to 30% too narrow, by our tests."], "structure": {"cell": {"a": 9.622, "c": 11.714}, "sites": [["Na", "8c", 0, 0, 0.1747], ["Na", "8d", 0.2708, 0.25, 0.125], ["S", "16e", 0.0325, 0.2531, 0.2968], ["S", "16e", 0.1171, 0.6468, 0.6483]], "relaxed_in": "r²SCAN", "before_relaxation": {"source": "a measured one from the Crystallography Open Database", "space_group": "I-42d", "cell": {"a": 9.596, "c": 11.789}, "sites": [["Na", "8c", 0, 0, 0.1695], ["Na", "8d", 0.2765, 0.25, 0.125], ["S", "16e", 0.0337, 0.2495, 0.2964], ["S", "16e", 0.116, 0.6469, 0.6496]]}}, "values": {"formation_energy_eV_per_atom": -0.709, "energy_above_hull_meV_per_atom": 0, "cohesive_energy_eV_per_atom": 3.04, "band_gap_eV": 2.28, "gap_is_direct": false, "least_direct_gap_eV": 2.37, "density_g_per_cm3": 2.13, "volume_Å3_per_atom": 22.6, "magnetic_order": "none", "dimensions_of_bonding": 3, "is_polar": false, "nearest_neighbours_Å": {"S–S": 2.06, "Na–S": 2.83}, "neighbours": {"Na1": "8 S at 2.83 to 3.53 Å [2 more S at 3.96 Å]", "Na2": "8 S (2 at 2.88, 4 at 3.05 and 2 at 3.49 Å) [2 more S at 3.65 Å]", "S1": "1 S at 2.08 Å and 5 Na (4 at 2.83 to 3.05 and 1 at 3.53 Å)", "S2": "2 S at 2.06 and 2.08 Å (111° apart) and 3 Na (1 at 3.05, 1 at 3.18 and 1 at 3.49 Å)"}, "shortest_distances_of_other_pairs_Å": {"Na–Na": 3.59}, "lowest_mixture_of_other_formulas": [{"formula": "Na2S5", "space_group": "Pnma", "share_of_atoms": 0.583, "formation_energy_eV_per_atom": -0.61, "structure_is_from": "the Materials Project"}, {"formula": "Na2S3", "space_group": "C2/c", "share_of_atoms": 0.417, "formation_energy_eV_per_atom": -0.822, "structure_is_from": "OQMD"}], "energy_above_that_mixture_meV_per_atom": -11}, "measured": ["Measured at an unlisted temperature: a = 9.596 Å and c = 11.789 Å (Tegman, Acta Crystallographica B 29, 1463, 1973; COD 2107193). The relaxed volume is 0.1% smaller. In the measured cell, the relaxed fractional coordinates put every atom within 0.07 Å of its measured place.", "The measured enthalpy of formation is −0.71 eV per atom, at 298 K, taken here to be of the form with space group I-42d (quoted by Geng et al., 2019).", "The measured melting point is 567 K, by hot-stage microscopy and thermal analysis (quoted by Janz, CORO-10387-01, 1979).", "The measured highest Raman-active phonon that isn't an LO mode is 482 cm⁻¹, by Raman spectroscopy, on a powder (Zhang, thesis, 2019).", "A measured enthalpy of formation is usually for about 298 K, and from the elements in their standard states. It includes zero-point motion and the heat that the compound and its elements take up from 0 K, which a calculated formation energy leaves out.", "Measured: density 2.08 g/cm³.", "Measured: formation enthalpy -210 kJ/mol (powder, 298.15 K, experimental value quoted from the National Bureau of Standards tables).", "Measured: formation enthalpy -49.2 kcal/mol (298 K).", "Measured: formation enthalpy -0.711 eV/atom (298 K).", "Measured: volume 22.62 Å³/atom (diffraction)."], "notes_on_the_results": {"notes": ["Through its 8 S, Na1 shares faces with 3 Na, edges with 6 Na, and corners with 6 Na. Through its 8 S, Na2 shares faces with 2 Na, edges with 4 Na, and corners with 10 Na.", "The relaxed crystal is itself among the listed phases, one from the Materials Project, and the Materials Project or the COD lists a sample in its space group.", "No moments survive from a start with parallel spins.", "The band gap is indirect, from a point near k = (0, 0, 0.5) to a point near k = (0.32, 0.32, 0). The least direct gap lies at a point near k = (0.3, 0.3, 0). Here k is in the reciprocal axes of the conventional cell."]}, "run_times": {"relaxation_and_ground_state": ["r²SCAN single point, 2 runs (24 atoms): 22 s (72 k-points) and 24 s (16 k-points, spin-polarised) on 4 vCPUs (AMD EPYC).", "r²SCAN relaxation (24 atoms, 16 k-points, 7 steps): 23 s on 4 vCPUs (AMD EPYC).", "r²SCAN single point with band energies, 2 runs (24 atoms, 16 k-points): 16 s (bands at 39 k-points) and 24 s (bands at 44 k-points) on 16 vCPUs (AMD EPYC).", "r²SCAN single point with band energies (24 atoms, 16 k-points, bands at 15 k-points): 24 s on 4 vCPUs (AMD EPYC).", "Together these used 17 vCPU-minutes."]}}